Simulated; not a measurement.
{"series": "Core levels after adsorption of Zr(NMe2)4 on bare silicides and aluminides", "what_changes": "the compound", "about": "These values are gathered from the members' own records, and the series may have further members that aren't given here. A pair of members is compared in the methods that have both. The methods disagree on it if two put it in opposite orders, each by more than any stated margin, and it's otherwise too close to tell if one is within that margin. Signs are counted likewise. A percentage is null where the mean size is within the margin. Agreement between methods doesn't show that they're right.", "quantities": [{"quantity": "Zr 3d5/2 binding energy from the Fermi level, in eV", "methods_and_checks": ["Plane-wave PAW DFT in VASP 6.6.1, as the difference of total energies with and without a core hole, corrected on a surface for the hole's periodic images. Each functional takes the same structure, which r²SCAN+rVV10 in our DFT code relaxed, mostly from a learned potential's proposal. Each element's binding energies are tied to one measured line, so the functionals' agreement on their size shows little, and it's their changes between members that test them. The runs have a frozen core, and on our test molecules r²SCAN's 2p shifts of Al, Si, P and S were on average 6 to 7% larger than all-electron PySCF's, by up to 0.6 eV, and some metals' were off by as large a share or more. A small shift whose initial- and final-state parts nearly cancel can be off by a larger one. A member with unlike atoms of an element gives the sort that its note names. Unless the quantity names an element, that atom can be of another element from one member to the next, as the one that binds comes first. Outside metals each face has its own zero, its vacuum level, so a change of binding energy between faces includes that of their potentials, and spectra wouldn't show it as it stands. Members can differ in their site and coverage, and their own records have the known errors."], "members": [{"member": "bare C54-TiSi₂(001)", "note": "3d5/2 of Zr in Zr(NMe2)4, bonded to 4 N, and to Si of the surface; its sort is unchecked against measurements", "r²SCAN": 180.53, "RPBE": 180.37, "PBEsol": 180.29}, {"member": "bare CoSi₂(111), ending in a Si–Co–Si trilayer", "note": "3d5/2 of Zr in Zr(NMe2)4, bonded to 4 N, and to 3 Co of the surface; its sort is unchecked against measurements", "r²SCAN": 180.5, "RPBE": 180.37, "PBEsol": 180.3}, {"member": "bare NiSi(010), in the setting Pnma, whose b is the shortest axis", "note": "3d5/2 of Zr in Zr(NMe2)4, bonded to 4 N, and to Ni and Si of the surface; its own record has a doubt; its sort is unchecked against measurements", "r²SCAN": 180.58, "RPBE": 180.39, "PBEsol": 180.29}, {"member": "bare NiAl(110)", "note": "3d5/2 of Zr in Zr(NMe2)4, bonded to 4 N, and to Ni of the surface; its sort is unchecked against measurements", "r²SCAN": 180.33, "RPBE": 180.2, "PBEsol": 180.1}, {"member": "bare RuAl(110)", "note": "3d5/2 of Zr in Zr(NMe2)4, bonded to 4 N, and to Al of the surface; its sort is unchecked against measurements", "r²SCAN": 180.02, "RPBE": 179.91, "PBEsol": 179.8}], "agreement": {"margin": 0.1, "all methods": {"on_each_member's_sign": {"agree": 5, "disagree": 0}, "on_each_pair's_order": {"agree": 7, "disagree": 0, "too_close_to_tell": 3}}, "RPBE against r²SCAN": {"on_each_member's_sign": {"agree": 5, "disagree": 0}, "on_each_pair's_order": {"agree": 7, "disagree": 0, "too_close_to_tell": 3}, "mean_difference": -0.144, "mean_absolute_difference_as_percent_of_the_mean_size": 0.1, "mean_absolute_difference_in_changes_between_members_as_percent_of_their_mean_size": 14.4}, "PBEsol against r²SCAN": {"on_each_member's_sign": {"agree": 5, "disagree": 0}, "on_each_pair's_order": {"agree": 7, "disagree": 0, "too_close_to_tell": 3}, "mean_difference": -0.236, "mean_absolute_difference_as_percent_of_the_mean_size": 0.1, "mean_absolute_difference_in_changes_between_members_as_percent_of_their_mean_size": 15.2}}}, {"quantity": "shift from free Zr(NMe2)4's Zr bonded to 4 N, in eV", "methods_and_checks": ["Plane-wave PAW DFT in VASP 6.6.1, as the difference of total energies with and without a core hole, corrected on a surface for the hole's periodic images. Each functional takes the same structure, which r²SCAN+rVV10 in our DFT code relaxed, mostly from a learned potential's proposal. Each element's binding energies are tied to one measured line, so the functionals' agreement on their size shows little, and it's their changes between members that test them. The runs have a frozen core, and on our test molecules r²SCAN's 2p shifts of Al, Si, P and S were on average 6 to 7% larger than all-electron PySCF's, by up to 0.6 eV, and some metals' were off by as large a share or more. A small shift whose initial- and final-state parts nearly cancel can be off by a larger one. A member with unlike atoms of an element gives the sort that its note names. Unless the quantity names an element, that atom can be of another element from one member to the next, as the one that binds comes first. Outside metals each face has its own zero, its vacuum level, so a change of binding energy between faces includes that of their potentials, and spectra wouldn't show it as it stands. Members can differ in their site and coverage, and their own records have the known errors."], "members": [{"member": "bare C54-TiSi₂(001)", "note": "3d5/2 of Zr in Zr(NMe2)4, bonded to 4 N, and to Si of the surface; counted from free Zr(NMe2)4's Zr bonded to 4 N; its sort is unchecked against measurements", "r²SCAN": -0.93, "RPBE": -1.0, "PBEsol": -0.8}, {"member": "bare CoSi₂(111), ending in a Si–Co–Si trilayer", "note": "3d5/2 of Zr in Zr(NMe2)4, bonded to 4 N, and to 3 Co of the surface; counted from free Zr(NMe2)4's Zr bonded to 4 N; its sort is unchecked against measurements", "r²SCAN": 0.57, "RPBE": 0.4, "PBEsol": 0.57}, {"member": "bare NiSi(010), in the setting Pnma, whose b is the shortest axis", "note": "3d5/2 of Zr in Zr(NMe2)4, bonded to 4 N, and to Ni and Si of the surface; counted from free Zr(NMe2)4's Zr bonded to 4 N; its own record has a doubt; its sort is unchecked against measurements", "r²SCAN": 0.08, "RPBE": -0.1, "PBEsol": 0.09}, {"member": "bare NiAl(110)", "note": "3d5/2 of Zr in Zr(NMe2)4, bonded to 4 N, and to Ni of the surface; counted from free Zr(NMe2)4's Zr bonded to 4 N; its sort is unchecked against measurements", "r²SCAN": -0.07, "RPBE": -0.21, "PBEsol": -0.02}, {"member": "bare RuAl(110)", "note": "3d5/2 of Zr in Zr(NMe2)4, bonded to 4 N, and to Al of the surface; counted from free Zr(NMe2)4's Zr bonded to 4 N; its sort is unchecked against measurements", "r²SCAN": -0.45, "RPBE": -0.54, "PBEsol": -0.33}], "agreement": {"margin": 0.1, "all methods": {"on_each_member's_sign": {"agree": 3, "disagree": 0, "too_close_to_tell": 2}, "on_each_pair's_order": {"agree": 10, "disagree": 0}}, "RPBE against r²SCAN": {"on_each_member's_sign": {"agree": 3, "disagree": 0, "too_close_to_tell": 2}, "on_each_pair's_order": {"agree": 10, "disagree": 0}, "mean_difference": -0.13, "mean_absolute_difference_as_percent_of_the_mean_size": 31.0, "mean_absolute_difference_in_changes_between_members_as_percent_of_their_mean_size": 8.5}, "PBEsol against r²SCAN": {"on_each_member's_sign": {"agree": 3, "disagree": 0, "too_close_to_tell": 2}, "on_each_pair's_order": {"agree": 10, "disagree": 0}, "mean_difference": 0.062, "mean_absolute_difference_as_percent_of_the_mean_size": 14.8, "mean_absolute_difference_in_changes_between_members_as_percent_of_their_mean_size": 10.5}}}, {"quantity": "N 1s binding energy from the Fermi level, in eV", "methods_and_checks": ["Plane-wave PAW DFT in VASP 6.6.1, as the difference of total energies with and without a core hole, corrected on a surface for the hole's periodic images. Each functional takes the same structure, which r²SCAN+rVV10 in our DFT code relaxed, mostly from a learned potential's proposal. Each element's binding energies are tied to one measured line, so the functionals' agreement on their size shows little, and it's their changes between members that test them. The runs have a frozen core, and on our test molecules r²SCAN's 2p shifts of Al, Si, P and S were on average 6 to 7% larger than all-electron PySCF's, by up to 0.6 eV, and some metals' were off by as large a share or more. A small shift whose initial- and final-state parts nearly cancel can be off by a larger one. A member with unlike atoms of an element gives the sort that its note names. Unless the quantity names an element, that atom can be of another element from one member to the next, as the one that binds comes first. Outside metals each face has its own zero, its vacuum level, so a change of binding energy between faces includes that of their potentials, and spectra wouldn't show it as it stands. Members can differ in their site and coverage, and their own records have the known errors."], "members": [{"member": "bare C54-TiSi₂(001)", "note": "1s of N in Zr(NMe2)4, bonded to 2 C and Zr, and to Ti of the surface; its sort is unchecked against measurements", "r²SCAN": 398.75, "RPBE": 398.72, "PBEsol": 398.87}, {"member": "bare CoSi₂(111), ending in a Si–Co–Si trilayer", "note": "1s of N in Zr(NMe2)4, bonded to 2 C and Zr, and to Si of the surface; its sort is unchecked against measurements", "r²SCAN": 398.86, "RPBE": 398.9, "PBEsol": 399.06}, {"member": "bare NiSi(010), in the setting Pnma, whose b is the shortest axis", "note": "1s of N in Zr(NMe2)4, bonded to 2 C and Zr, and to Si of the surface; its own record has a doubt; its sort is unchecked against measurements", "r²SCAN": 399.02, "RPBE": 399.01, "PBEsol": 399.15}, {"member": "bare NiAl(110)", "note": "1s of N in Zr(NMe2)4, bonded to 2 C and Zr, and to Al of the surface; its sort is unchecked against measurements", "r²SCAN": 398.09, "RPBE": 398.12, "PBEsol": 398.27}, {"member": "bare RuAl(110)", "note": "1s of N in Zr(NMe2)4, bonded to 2 C and Zr, and to Ru of the surface; its sort is unchecked against measurements", "r²SCAN": 398.43, "RPBE": 398.49, "PBEsol": 398.65}], "agreement": {"margin": 0.1, "all methods": {"on_each_member's_sign": {"agree": 5, "disagree": 0}, "on_each_pair's_order": {"agree": 9, "disagree": 0, "too_close_to_tell": 1}}, "RPBE against r²SCAN": {"on_each_member's_sign": {"agree": 5, "disagree": 0}, "on_each_pair's_order": {"agree": 10, "disagree": 0}, "mean_difference": 0.018, "mean_absolute_difference_as_percent_of_the_mean_size": 0.0, "mean_absolute_difference_in_changes_between_members_as_percent_of_their_mean_size": 10.0}, "PBEsol against r²SCAN": {"on_each_member's_sign": {"agree": 5, "disagree": 0}, "on_each_pair's_order": {"agree": 9, "disagree": 0, "too_close_to_tell": 1}, "mean_difference": 0.17, "mean_absolute_difference_as_percent_of_the_mean_size": 0.0, "mean_absolute_difference_in_changes_between_members_as_percent_of_their_mean_size": 11.8}}}, {"quantity": "shift from free Zr(NMe2)4's N bonded to 2 C and Zr, in eV", "methods_and_checks": ["Plane-wave PAW DFT in VASP 6.6.1, as the difference of total energies with and without a core hole, corrected on a surface for the hole's periodic images. Each functional takes the same structure, which r²SCAN+rVV10 in our DFT code relaxed, mostly from a learned potential's proposal. Each element's binding energies are tied to one measured line, so the functionals' agreement on their size shows little, and it's their changes between members that test them. The runs have a frozen core, and on our test molecules r²SCAN's 2p shifts of Al, Si, P and S were on average 6 to 7% larger than all-electron PySCF's, by up to 0.6 eV, and some metals' were off by as large a share or more. A small shift whose initial- and final-state parts nearly cancel can be off by a larger one. A member with unlike atoms of an element gives the sort that its note names. Unless the quantity names an element, that atom can be of another element from one member to the next, as the one that binds comes first. Outside metals each face has its own zero, its vacuum level, so a change of binding energy between faces includes that of their potentials, and spectra wouldn't show it as it stands. Members can differ in their site and coverage, and their own records have the known errors."], "members": [{"member": "bare C54-TiSi₂(001)", "note": "1s of N in Zr(NMe2)4, bonded to 2 C and Zr, and to Ti of the surface; counted from free Zr(NMe2)4's N bonded to 2 C and Zr; its sort is unchecked against measurements", "r²SCAN": -0.34, "RPBE": -0.41, "PBEsol": -0.3}, {"member": "bare CoSi₂(111), ending in a Si–Co–Si trilayer", "note": "1s of N in Zr(NMe2)4, bonded to 2 C and Zr, and to Si of the surface; counted from free Zr(NMe2)4's N bonded to 2 C and Zr; its sort is unchecked against measurements", "r²SCAN": 1.31, "RPBE": 1.17, "PBEsol": 1.24}, {"member": "bare NiSi(010), in the setting Pnma, whose b is the shortest axis", "note": "1s of N in Zr(NMe2)4, bonded to 2 C and Zr, and to Si of the surface; counted from free Zr(NMe2)4's N bonded to 2 C and Zr; its own record has a doubt; its sort is unchecked against measurements", "r²SCAN": 0.89, "RPBE": 0.76, "PBEsol": 0.87}, {"member": "bare NiAl(110)", "note": "1s of N in Zr(NMe2)4, bonded to 2 C and Zr, and to Al of the surface; counted from free Zr(NMe2)4's N bonded to 2 C and Zr; its sort is unchecked against measurements", "r²SCAN": 0.07, "RPBE": -0.05, "PBEsol": 0.07}, {"member": "bare RuAl(110)", "note": "1s of N in Zr(NMe2)4, bonded to 2 C and Zr, and to Ru of the surface; counted from free Zr(NMe2)4's N bonded to 2 C and Zr; its sort is unchecked against measurements", "r²SCAN": 0.33, "RPBE": 0.28, "PBEsol": 0.43}], "agreement": {"margin": 0.1, "all methods": {"on_each_member's_sign": {"agree": 4, "disagree": 0, "too_close_to_tell": 1}, "on_each_pair's_order": {"agree": 10, "disagree": 0}}, "RPBE against r²SCAN": {"on_each_member's_sign": {"agree": 4, "disagree": 0, "too_close_to_tell": 1}, "on_each_pair's_order": {"agree": 10, "disagree": 0}, "mean_difference": -0.102, "mean_absolute_difference_as_percent_of_the_mean_size": 17.3, "mean_absolute_difference_in_changes_between_members_as_percent_of_their_mean_size": 5.8}, "PBEsol against r²SCAN": {"on_each_member's_sign": {"agree": 4, "disagree": 0, "too_close_to_tell": 1}, "on_each_pair's_order": {"agree": 10, "disagree": 0}, "mean_difference": 0.01, "mean_absolute_difference_as_percent_of_the_mean_size": 7.8, "mean_absolute_difference_in_changes_between_members_as_percent_of_their_mean_size": 9.7}}}, {"quantity": "C 1s binding energy from the Fermi level, in eV", "methods_and_checks": ["Plane-wave PAW DFT in VASP 6.6.1, as the difference of total energies with and without a core hole, corrected on a surface for the hole's periodic images. Each functional takes the same structure, which r²SCAN+rVV10 in our DFT code relaxed, mostly from a learned potential's proposal. Each element's binding energies are tied to one measured line, so the functionals' agreement on their size shows little, and it's their changes between members that test them. The runs have a frozen core, and on our test molecules r²SCAN's 2p shifts of Al, Si, P and S were on average 6 to 7% larger than all-electron PySCF's, by up to 0.6 eV, and some metals' were off by as large a share or more. A small shift whose initial- and final-state parts nearly cancel can be off by a larger one. A member with unlike atoms of an element gives the sort that its note names. Unless the quantity names an element, that atom can be of another element from one member to the next, as the one that binds comes first. Outside metals each face has its own zero, its vacuum level, so a change of binding energy between faces includes that of their potentials, and spectra wouldn't show it as it stands. Members can differ in their site and coverage, and their own records have the known errors."], "members": [{"member": "bare C54-TiSi₂(001)", "note": "1s of C in Zr(NMe2)4, bonded to 3 H and N; its sort is unchecked against measurements", "r²SCAN": 285.92, "RPBE": 285.85, "PBEsol": 285.81}, {"member": "bare CoSi₂(111), ending in a Si–Co–Si trilayer", "note": "1s of C in Zr(NMe2)4, bonded to 3 H and N; its sort is unchecked against measurements", "r²SCAN": 285.42, "RPBE": 285.42, "PBEsol": 285.41}, {"member": "bare NiSi(010), in the setting Pnma, whose b is the shortest axis", "note": "1s of C in Zr(NMe2)4, bonded to 3 H and N; its own record has a doubt; its sort is unchecked against measurements", "r²SCAN": 285.94, "RPBE": 285.94, "PBEsol": 285.92}, {"member": "bare NiAl(110)", "note": "1s of C in Zr(NMe2)4, bonded to 3 H and N; its sort is unchecked against measurements", "r²SCAN": 285.34, "RPBE": 285.33, "PBEsol": 285.3}, {"member": "bare RuAl(110)", "note": "1s of C in Zr(NMe2)4, bonded to 3 H and N; its sort is unchecked against measurements", "r²SCAN": 285.47, "RPBE": 285.44, "PBEsol": 285.42}], "agreement": {"margin": 0.1, "all methods": {"on_each_member's_sign": {"agree": 5, "disagree": 0}, "on_each_pair's_order": {"agree": 7, "disagree": 0, "too_close_to_tell": 3}}, "RPBE against r²SCAN": {"on_each_member's_sign": {"agree": 5, "disagree": 0}, "on_each_pair's_order": {"agree": 7, "disagree": 0, "too_close_to_tell": 3}, "mean_difference": -0.022, "mean_absolute_difference_as_percent_of_the_mean_size": 0.0, "mean_absolute_difference_in_changes_between_members_as_percent_of_their_mean_size": 10.0}, "PBEsol against r²SCAN": {"on_each_member's_sign": {"agree": 5, "disagree": 0}, "on_each_pair's_order": {"agree": 7, "disagree": 0, "too_close_to_tell": 3}, "mean_difference": -0.046, "mean_absolute_difference_as_percent_of_the_mean_size": 0.0, "mean_absolute_difference_in_changes_between_members_as_percent_of_their_mean_size": 13.5}}}, {"quantity": "shift from free Zr(NMe2)4's C bonded to 3 H and N, in eV", "methods_and_checks": ["Plane-wave PAW DFT in VASP 6.6.1, as the difference of total energies with and without a core hole, corrected on a surface for the hole's periodic images. Each functional takes the same structure, which r²SCAN+rVV10 in our DFT code relaxed, mostly from a learned potential's proposal. Each element's binding energies are tied to one measured line, so the functionals' agreement on their size shows little, and it's their changes between members that test them. The runs have a frozen core, and on our test molecules r²SCAN's 2p shifts of Al, Si, P and S were on average 6 to 7% larger than all-electron PySCF's, by up to 0.6 eV, and some metals' were off by as large a share or more. A small shift whose initial- and final-state parts nearly cancel can be off by a larger one. A member with unlike atoms of an element gives the sort that its note names. Unless the quantity names an element, that atom can be of another element from one member to the next, as the one that binds comes first. Outside metals each face has its own zero, its vacuum level, so a change of binding energy between faces includes that of their potentials, and spectra wouldn't show it as it stands. Members can differ in their site and coverage, and their own records have the known errors."], "members": [{"member": "bare C54-TiSi₂(001)", "note": "1s of C in Zr(NMe2)4, bonded to 3 H and N; counted from free Zr(NMe2)4's C bonded to 3 H and N (the mean of 8 such atoms, at 290.89 eV in r²SCAN, which lie from 290.81 to 290.98); its sort is unchecked against measurements", "r²SCAN": -1.21, "RPBE": -1.31, "PBEsol": -1.21}, {"member": "bare CoSi₂(111), ending in a Si–Co–Si trilayer", "note": "1s of C in Zr(NMe2)4, bonded to 3 H and N; counted from free Zr(NMe2)4's C bonded to 3 H and N (the mean of 8 such atoms, at 290.89 eV in r²SCAN, which lie from 290.81 to 290.98); its sort is unchecked against measurements", "r²SCAN": -0.18, "RPBE": -0.34, "PBEsol": -0.26}, {"member": "bare NiSi(010), in the setting Pnma, whose b is the shortest axis", "note": "1s of C in Zr(NMe2)4, bonded to 3 H and N; counted from free Zr(NMe2)4's C bonded to 3 H and N (the mean of 8 such atoms, at 290.89 eV in r²SCAN, which lie from 290.81 to 290.98); its own record has a doubt; its sort is unchecked against measurements", "r²SCAN": -0.23, "RPBE": -0.34, "PBEsol": -0.22}, {"member": "bare NiAl(110)", "note": "1s of C in Zr(NMe2)4, bonded to 3 H and N; counted from free Zr(NMe2)4's C bonded to 3 H and N (the mean of 8 such atoms, at 290.89 eV in r²SCAN, which lie from 290.81 to 290.98); its sort is unchecked against measurements", "r²SCAN": -0.73, "RPBE": -0.87, "PBEsol": -0.76}, {"member": "bare RuAl(110)", "note": "1s of C in Zr(NMe2)4, bonded to 3 H and N; counted from free Zr(NMe2)4's C bonded to 3 H and N (the mean of 8 such atoms, at 290.89 eV in r²SCAN, which lie from 290.81 to 290.98); its sort is unchecked against measurements", "r²SCAN": -0.68, "RPBE": -0.8, "PBEsol": -0.65}], "agreement": {"margin": 0.1, "all methods": {"on_each_member's_sign": {"agree": 5, "disagree": 0}, "on_each_pair's_order": {"agree": 8, "disagree": 0, "too_close_to_tell": 2}}, "RPBE against r²SCAN": {"on_each_member's_sign": {"agree": 5, "disagree": 0}, "on_each_pair's_order": {"agree": 8, "disagree": 0, "too_close_to_tell": 2}, "mean_difference": -0.126, "mean_absolute_difference_as_percent_of_the_mean_size": 20.8, "mean_absolute_difference_in_changes_between_members_as_percent_of_their_mean_size": 5.9}, "PBEsol against r²SCAN": {"on_each_member's_sign": {"agree": 5, "disagree": 0}, "on_each_pair's_order": {"agree": 8, "disagree": 0, "too_close_to_tell": 2}, "mean_difference": -0.014, "mean_absolute_difference_as_percent_of_the_mean_size": 5.0, "mean_absolute_difference_in_changes_between_members_as_percent_of_their_mean_size": 10.2}}}, {"quantity": "shift from the substrate's own line, of a surface atom that the species has changed, in eV", "methods_and_checks": ["Plane-wave PAW DFT in VASP 6.6.1, as the difference of total energies with and without a core hole, corrected on a surface for the hole's periodic images. Each functional takes the same structure, which r²SCAN+rVV10 in our DFT code relaxed, mostly from a learned potential's proposal. Each element's binding energies are tied to one measured line, so the functionals' agreement on their size shows little, and it's their changes between members that test them. The runs have a frozen core, and on our test molecules r²SCAN's 2p shifts of Al, Si, P and S were on average 6 to 7% larger than all-electron PySCF's, by up to 0.6 eV, and some metals' were off by as large a share or more. A small shift whose initial- and final-state parts nearly cancel can be off by a larger one. A member with unlike atoms of an element gives the sort that its note names. Unless the quantity names an element, that atom can be of another element from one member to the next, as the one that binds comes first. Outside metals each face has its own zero, its vacuum level, so a change of binding energy between faces includes that of their potentials, and spectra wouldn't show it as it stands. Members can differ in their site and coverage, and their own records have the known errors."], "members": [{"member": "bare C54-TiSi₂(001)", "note": "2p3/2 of surface Ti bonded to 7 Si, and to N of the species; its sort is unchecked against measurements", "r²SCAN": 0.72, "RPBE": 0.66, "PBEsol": 0.67}, {"member": "bare CoSi₂(111), ending in a Si–Co–Si trilayer", "note": "2p3/2 of surface Co bonded to 7 Si, and to Zr of the species; its sort is unchecked against measurements", "r²SCAN": -0.16, "RPBE": -0.16, "PBEsol": -0.15}, {"member": "bare NiSi(010), in the setting Pnma, whose b is the shortest axis", "note": "2p3/2 of surface Ni bonded to 4 Si, and to Zr of the species; its own record has a doubt; its sort is unchecked against measurements", "r²SCAN": -0.63, "RPBE": -0.6, "PBEsol": -0.6}, {"member": "bare NiAl(110)", "note": "2p3/2 of surface Ni bonded to 6 Al and 4 Ni, and to Zr of the species; its sort is unchecked against measurements", "r²SCAN": 0.15, "RPBE": 0.11, "PBEsol": 0.09}, {"member": "bare RuAl(110)", "note": "3d5/2 of surface Ru bonded to 6 Al and 4 Ru, and to N of the species; its sort is unchecked against measurements", "r²SCAN": 0.33, "RPBE": 0.3, "PBEsol": 0.3}], "agreement": {"margin": 0.1, "all methods": {"on_each_member's_sign": {"agree": 4, "disagree": 0, "too_close_to_tell": 1}, "on_each_pair's_order": {"agree": 10, "disagree": 0}}, "RPBE against r²SCAN": {"on_each_member's_sign": {"agree": 5, "disagree": 0}, "on_each_pair's_order": {"agree": 10, "disagree": 0}, "mean_difference": -0.02, "mean_absolute_difference_as_percent_of_the_mean_size": 8.0, "mean_absolute_difference_in_changes_between_members_as_percent_of_their_mean_size": 6.9}, "PBEsol against r²SCAN": {"on_each_member's_sign": {"agree": 4, "disagree": 0, "too_close_to_tell": 1}, "on_each_pair's_order": {"agree": 10, "disagree": 0}, "mean_difference": -0.02, "mean_absolute_difference_as_percent_of_the_mean_size": 9.0, "mean_absolute_difference_in_changes_between_members_as_percent_of_their_mean_size": 7.5}}}]}